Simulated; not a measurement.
{"formula": "NaBiMgBr6", "space_group": "P-31c", "property": "refractive index and optical absorption", "method": {"name": "r²SCAN+rVV10 by independent particles, moved to HSE06's gap, without excitons, local fields, phonons or spin–orbit coupling", "program": "dft", "known_error": "In our tests on 54 crystals with direct gaps over 1.2 eV, it missed the refractive index measured below the gap by 3% on average, while Abbe numbers were about a quarter too high, and absorption near the edge was often only half the measured."}, "notes": ["If p, d or f levels of Bi form a band edge, spin–orbit coupling mixes them, which can brighten a weak or forbidden transition, though not one that parity forbids.", "The onsets share the error of HSE06's gap. In our tests on 56 compounds of Tl, Pb or Bi, HSE06 without spin–orbit coupling missed the measured gap by 0.5 eV on average, and was usually too wide.", "The remaining notes are on the crystal's structure and ground state.", "Without spin–orbit coupling, the gap in r²SCAN+rVV10 of a compound of Pb, Bi or Po can be far wider than the real one, as it is in PbTe and Bi₂Te₃.", "With spin–orbit coupling a gap in r²SCAN+rVV10 is usually too narrow, so it needn't be nearer the real one than the gap without."], "caution": "Some of these results are doubtful; see the notes after them.", "values": {"refractive_index_at_long_wavelengths": 2.03, "electronic_permittivity": 4.11, "refractive_index_at_589_nm": 2.11, "refractive_index_at_589_nm_by_polarisation": {"across c": 2.13, "along c": 2.07}, "birefringence_at_long_wavelengths": 0.056, "birefringence_at_589_nm": 0.066, "abbe_number": 17, "onset_of_direct_absorption_at_1_per_μm_eV": 4.47, "onset_above_band_gap_eV": 0.25, "onset_of_direct_absorption_at_10_per_μm_eV": 4.51, "direct_absorption_at_589_nm_per_μm": 0, "efficiency_of_an_ideal_solar_cell_0.5_μm_thick_by_direct_absorption_percent": 0.0}, "structure": {"cell": {"a": 7.017, "c": 12.821}, "sites": [["Na", "2b", 0, 0, 0], ["Bi", "2c", "1/3", "2/3", 0.25], ["Mg", "2d", "2/3", "1/3", 0.25], ["Br", "12i", 0.0212, 0.3618, 0.6274]], "relaxed_in": "r²SCAN+rVV10", "starting_structure": "a calculated one from the Alexandria database"}, "ground_state": {"method": "r²SCAN+rVV10", "program": "dft", "energy_above_hull_meV_per_atom": 12, "magnetic_order": "none"}, "notes_on_the_results": {"notes": ["Every transition is moved up by 0.53 eV, which makes the least direct gap 4.45 eV, as in HSE06. The band gap in HSE06 is 4.22 eV, and without phonons nothing is absorbed between the two.", "The transition across r²SCAN+rVV10's least direct gap, at Γ, is forbidden or nearly so: its Kane energy 2|p|²/m is under 0.01 eV. The first transition at that point whose mean Kane energy is 1 eV or more lies 0.10 eV higher. But absorption is strong just above that gap, so the transition across the least direct gap doesn't describe the edge.", "The polarisations' onsets lie close together: their spread, from where one reaches 1 per μm to where all do, is 0.04 eV.", "Up to 11 eV, the mean ε₂, smoothed by 0.1 eV, has peaks of 9.3 at 4.8 eV, 9.6 at 5.6 eV and 5.2 at 9.7 eV.", "Spin–orbit coupling, which is left out, narrows the least direct gap by 1.12 eV, and may move the onsets by as much."]}, "run_times": {"this_property": ["HSE06 single point with band energies (18 atoms, 12 k-points, bands at 4 k-points): 15 s on 16 vCPUs (AMD EPYC).", "r²SCAN+rVV10 single point with independent-particle optics (18 atoms, 48 k-points, 172 bands, k·p interpolation between the k-points): 1.8 min on 4 vCPUs (Intel Xeon).", "r²SCAN+rVV10 single point with independent-particle optics (18 atoms, 48 k-points, 1 k-point for the optics, 46 empty bands): 52 s on 4 vCPUs (Intel Xeon).", "Together these used 15 vCPU-minutes."]}}